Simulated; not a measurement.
{"formula": "CaZr(AsO4)2", "space_group": "C2/m", "property": "effective masses", "method": {"name": "r²SCAN without spin–orbit coupling or phonons, as the bare bands' conductivity masses, averaged over each edge's carriers at 300 K", "program": "The DFT code and BoltzTraP2 26.3.1", "known_error": "We have no test on bands as narrow as its holes', whose masses depend strongly on the functional, and whose real carriers often hop as small polarons, while in our tests the electrons' masses of 12 semiconductors were 8% off HSE06's."}, "notes": ["A carrier's mass is the harmonic mean over directions.", "The distance to the next band is the least at one k-point, among the states within 0.1 eV of the edge.", "Coordinates of k are in the reciprocal axes of the conventional cell.", "The remaining notes are on the crystal's structure and ground state.", "The gap in r²SCAN is typically 20 to 30% too narrow, by our tests."], "values": {"electron_mass_mₑ": 0.98, "electron_masses_by_direction_mₑ": {"along b": 0.56, "at 3° from a": 1.0, "at 3° from the normal to the ab plane": 3.5}, "electron_density_of_states_mass_mₑ": 1.2, "effective_density_of_conduction_states_at_300_K_per_cm3": 3.2e+19, "conduction_bottom_at": "zone-boundary point k = (1, 0, 0)", "distance_to_the_next_conduction_band_eV": 1.0, "hole_mass_mₑ": 3.6, "hole_masses_by_direction_mₑ": {"along b": 1.4, "at 9° from c": 12, "at 9° from the normal to the bc plane": 43}, "hole_density_of_states_mass_mₑ": 5.7, "effective_density_of_valence_states_at_300_K_per_cm3": 3.5e+20, "valence_top_at": "Γ", "distance_to_the_next_valence_band_eV": 0.47}, "structure": {"cell": {"a": 8.396, "b": 5.614, "c": 7.21, "beta": 89.86}, "sites": [["Ca", "2a", 0, 0, 0], ["Zr", "2c", 0, 0, 0.5], ["As", "4i", 0.3593, 0, 0.2604], ["O", "4i", 0.2388, 0, 0.4473], ["O", "4i", 0.2716, 0, 0.0571], ["O", "8j", 0.0247, 0.2507, 0.7185]], "relaxed_in": "r²SCAN", "starting_structure": "a calculated one from the Alexandria database"}, "ground_state": {"method": "r²SCAN", "program": "dft", "energy_above_hull_meV_per_atom": 36, "magnetic_order": "none"}, "run_times": {"this_property": ["r²SCAN single point with band energies (12 atoms, 48 k-points, bands at 86 k-points): 15 s on 4 vCPUs (AMD EPYC).", "r²SCAN single point with band energies, 4 runs (12 atoms, 48 k-points): from 7 s (bands at 257 k-points) to 11 s (bands at 320 k-points) on 16 vCPUs (AMD EPYC), summing to 35 s.", "BoltzTraP2, band interpolation and Boltzmann transport (12 atoms, 2 bands, 593 irreducible k-points): 5 s on 4 vCPUs (AMD EPYC).", "Together these used 11 vCPU-minutes."]}}